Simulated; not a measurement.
{"formula": "Y6Ag5Au", "space_group": "Cmmm", "property": "plasma frequency and Fermi velocity", "method": {"name": "r²SCAN", "program": "The DFT code and BoltzTraP2 26.3.1", "known_error": "In our tests on 28 metals, its plasma frequencies missed the measured ones by 13% in the median and were mostly too high, most of all in the magnets Fe and FeSn, at 1.7 and 2.6 times the measured."}, "notes": ["BoltzTraP2 interpolated the bands from 847 irreducible k-points. The sums over the Fermi surface are at 300 K, without spin–orbit coupling. The plasma frequency is Drude's, unscreened. All electrons are taken to have one mean free path λ, which isn't calculated. Correlations that make electrons heavier are left out."], "values": {"plasma_frequency_eV": 4.49, "rms_fermi_velocity_1e5_m_per_s": 5.76, "resistivity_times_mean_free_path_1e-16_ohm_m2": 14.8, "lowest_plasma_frequency_eV": 4.38, "highest_plasma_frequency_eV": 4.55, "resistivity_times_mean_free_path_along_best_axis_1e-16_ohm_m2": 14.4, "resistivity_times_mean_free_path_along_worst_axis_1e-16_ohm_m2": 15.8}, "structure": {"cell": {"a": 5.11, "b": 15.344, "c": 7.238}, "sites": [["Y", "4k", 0, 0, 0.2539], ["Y", "8n", 0, 0.3352, 0.2507], ["Ag", "2b", 0.5, 0, 0], ["Ag", "4i", 0, 0.1662, 0], ["Ag", "4j", 0, 0.1715, 0.5], ["Au", "2c", 0.5, 0, 0.5]], "relaxed_in": "r²SCAN", "starting_structure": "a calculated one from the Alexandria database"}, "ground_state": {"method": "r²SCAN", "program": "dft", "energy_above_hull_meV_per_atom": 1, "magnetic_order": "none"}, "notes_on_the_results": {"notes": ["The plasma frequency is 4.55 eV along b, 4.53 along a and 4.38 along c, with a root mean square of 4.49. On their own k-mesh, these sums have 0.55 states per eV and atom at the Fermi level.", "The resistivity times λ is 14.4 × 10⁻¹⁶ Ω m² along b, 14.4 along a and 15.8 along c, with a harmonic mean of 14.8."]}, "run_times": {"this_property": ["r²SCAN single point with band energies, 7 runs (12 atoms, 160 k-points): from 12 s (bands at 60 k-points) to 40 s (bands at 847 k-points) on 16 vCPUs (AMD EPYC), summing to 2.7 min.", "BoltzTraP2, band interpolation and Boltzmann transport, 4 runs (12 atoms, 11 bands): from 4 s (60 irreducible k-points) to 8 s (847 irreducible k-points) on 4 vCPUs (AMD EPYC), summing to 24 s.", "Together these used 45 vCPU-minutes."]}}